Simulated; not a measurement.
{"formula": "Sr2LaInSe4", "space_group": "P2/m", "property": "band gap", "method": {"name": "HSE06, without phonons or spin–orbit coupling, but for the values that name the coupling", "program": "dft", "known_error": "In our tests on 27 semiconductors to which it gave under 1 eV, HSE06 missed the measured gap by 0.2 eV on average."}, "notes": ["HSE06's band edges were sought on its k-mesh, at points where the ground state's bands lie at or near their edges, and where its own levels pointed to a narrower gap. So a place that symmetry doesn't fix is usually taken from those bands, and is only rough.", "Coordinates of k are in the reciprocal axes of the conventional cell."], "values": {"band_gap_eV": 0.46, "gap_type": "indirect", "valence_top_at": "zone-boundary point k = (0, 0, 0.5)", "conduction_bottom_at": "Γ", "least_direct_gap_eV": 1.15, "least_direct_gap_at": "near k = (0.2, 0, −0.45)", "band_gap_with_spin_orbit_eV": 0.45}, "structure": {"cell": {"a": 7.468, "b": 4.416, "c": 7.806, "beta": 108.85}, "sites": [["Sr", "1a", 0, 0, 0], ["Sr", "1f", 0, 0.5, 0.5], ["La", "1e", 0.5, 0.5, 0], ["In", "1g", 0.5, 0, 0.5], ["Se", "2m", 0.2561, 0, 0.7621], ["Se", "2n", 0.2491, 0.5, 0.232]], "relaxed_in": "r²SCAN+rVV10", "starting_structure": "a calculated one from the Alexandria database"}, "ground_state": {"method": "r²SCAN+rVV10", "program": "dft", "energy_above_hull_meV_per_atom": 109, "band_gap_eV": 0.17, "magnetic_order": "none"}, "notes_on_the_results": {"notes": ["The gap with spin–orbit coupling is HSE06's, less the 0.01 eV that the coupling takes from the gap in r²SCAN on this structure."]}, "run_times": {"this_property": ["HSE06 single point with band energies (8 atoms, 54 k-points, bands at 5 k-points): 25 s on 16 vCPUs (AMD EPYC).", "r²SCAN single point, 2 runs (8 atoms): 8 s (36 k-points) and 15 s (168 k-points) on 4 vCPUs (AMD EPYC).", "r²SCAN single point with band energies (8 atoms, 96 k-points, bands at 135 k-points): 12 s on 16 vCPUs (AMD EPYC).", "r²SCAN single point with band energies (8 atoms, 96 k-points, bands at 21 k-points): 12 s on 4 vCPUs (AMD EPYC).", "r²SCAN+SOC single point with band energies (8 atoms, 54 k-points, with a search for the band edges over many further k-points): 16 s on 16 vCPUs (AMD EPYC).", "Together these used 16 vCPU-minutes.", "Of these, the runs added for a study of the band edges with spin–orbit coupling (methods run: r²SCAN, r²SCAN+SOC) used 9.8 vCPU-minutes.", "A calculation may also rest on runs that weren't added for it."]}}